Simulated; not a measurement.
{"material": "Gd₃Si₅ on AlP(001)", "family": "semiconductors under one contact", "design": {"semiconductor": "AlP", "face": "(001)", "contact": "Gd3Si5"}, "name": "Gd₃Si₅ on AlP(001)", "semiconductor": "AlP", "semiconductor_face": "(001)", "contact": "Gd3Si5", "contact_structure": "AlB₂ type with ordered vacancies", "contact_space_group": "P-62m", "spin": "none, so any magnetic order is left out", "terminating_element": null, "segregated_element": null, "method": "Periodic cells of alternating semiconductor and contact, each with two interfaces and its own orientation of the contact, which takes the strain. The learned potential PET-MAD chose each cell's endings and arrangement. Our DFT code then relaxed all but the semiconductor's middle in r²SCAN (PAW, 480 eV). A barrier joins r²SCAN's Fermi level to the bulk's HSE06 band edges through the electrostatic potential in that middle, with spin–orbit coupling in the valence edge. It and the interface energy are means of the cell's two interfaces. The interface energy is against the bulk semiconductor and the strained contact, whose strain energy is the learned potential's, at the chemical potentials given, which are in the middle of any range that is left free, and against the pure element for any added atoms. That with no reservoir has each cell at the potentials that favour it least, of those that the two crystals allow. A relaxation has settled once its forces are under 0.12 eV/Å and the next step promises under 0.03 eV, or once they are under 0.35 eV/Å and two steps have gained under 0.03 eV.", "check_against_measurements": {"summary": "The calculated electron barriers were compared with 84 published values, for cleanly laid metals and a few silicides on 16 semiconductors, and their difference between two semiconductors under one contact was 0.42 eV off (root mean square), or 0.38 eV without two partly finished cases. Diamond, SiC, GaN and ZnO were then set aside, as their barriers had been 0.6 to 1.2 eV off in separate checks of changing the contact, and on the other eleven it was 0.30 eV off, against 0.58 eV for predicting none, with barriers that were 0.16 eV too low on average, and nearly 0.4 eV on ZnS, ZnTe and CdTe. The difference between two contacts on one III–V crystal was worse than predicting none, and so was that between two nitrides or other such compounds on Si or Ge. On Ge, counting a later comparison, six of the seven contacts that were calculated under 0.35 eV measure 0.49 to 0.60. The ordered alloys, InAs, GaSb, AlSb, AlP, BP, BAs, BeTe, CdSe, the polar faces of CdS, compound contacts on any of these but Si and Ge, hole barriers, interface energies and the effect of changing the face are unchecked.", "properties": {"electron barrier": {"bar": "missed, with an error in a change of 0.42 eV, against a bar of 0.40 and 1.50 for predicting no change, once two partly finished cases are counted", "least_change_taken_as_resolved": "0.45 eV"}}, "failed": {"a barrier's change between two contacts on one III–V crystal": "an error in a change of 0.22 eV, against a bar of 0.40 and 0.17 for predicting no change", "a barrier's change between two nitrides or other such compounds on Si or Ge": "an error in a change of 0.36 eV, against a bar of 0.40 and 0.26 for predicting no change"}}, "notes": ["with one cell, the barrier is that of the arrangement found, and another search could give a different one", "the 4f electrons of Gd are held in the core, as for a trivalent atom", "every interface is clean and at 0 K; the search lets the outer 3 to 4 Å of each crystal mix, which for a reactive metal can take up most or all of the contact, as that may be only 11 Å thick", "the search is short and can miss the lowest arrangement, and the barriers have no image lowering or band bending", "the k-mesh is shifted to leave out the zone's centre, so states at a band's very edge aren't sampled; a negative barrier means that the Fermi level lies in the band, and its size is rough", "VASP supplied the band edges' small steps from the k-mesh to the true extrema, and the spin–orbit shift", "the learned potential was given Y in place of Gd"], "caution": "Some of these results are doubtful; see the notes after them.", "electron_barrier_eV": 0.3, "hole_barrier_eV": 1.96, "hse06_band_gap_eV": 2.26, "interface_energy_J_per_m2": 0.43, "interface_energy_with_no_reservoir_J_per_m2": 1.41, "values_are": "means over the cells", "cells_without_a_result": 0, "barrier_standard_error_eV": 0.24, "barrier_standard_error_is": "from the difference between a cell's two interfaces", "chemical_potentials_against_the_elements_eV": {"Al": -0.75, "P": -0.75, "Gd": -0.98, "Si": -0.59}, "cells": [{"contact_face": "(11-21)", "contact_strains_percent": [2.1, -5.7], "area_angstrom2": 59.9, "formula": "Al32Gd20P36Si26", "electron_barrier_eV": 0.3, "hole_barrier_eV": 1.96, "interface_energy_J_per_m2": 0.43, "rough_electron_barriers_at_the_semiconductors_upper_and_lower_faces_from_the_field_in_its_middle_eV": [0.54, 0.06], "k_mesh": [4, 4, 1], "largest_force_eV_per_angstrom": 0.076, "relaxation_settled": true, "thickest_mixed_layer_angstrom": 0.0, "contact_atoms": 46, "contact_atoms_over_3.6_angstrom_from_the_semiconductors": 33, "structure_from_the_learned_potential": {"lattice_angstrom": [[7.738, 0.0, 0.0], [0.0, 7.738, 0.0], [-2.828, -0.548, 39.175]], "species": ["Si", "Si", "Gd", "Gd", "Gd", "Si", "Si", "Si", "Si", "Si", "Gd", "Gd", "Gd", "Gd", "P", "P", "P", "P", "Al", "Al", "Al", "Al", "P", "P", "P", "P", "Al", "Al", "Al", "Al", "P", "P", "P", "P", "Al", "Al", "Al", "Al", "P", "P", "P", "P", "Al", "Al", "Al", "Al", "P", "P", "P", "P", "Al", "Al", "Al", "Al", "P", "P", "P", "P", "Al", "Al", "Al", "Al", "P", "P", "P", "P", "Al", "Al", "Al", "Al", "P", "P", "P", "P", "Al", "Al", "Al", "Al", "P", "P", "P", "P", "Gd", "Si", "Gd", "Gd", "Gd", "Si", "Si", "Si", "Si", "Si", "Gd", "Gd", "Gd", "Si", "Si", "Si", "Si", "Si", "Gd", "Gd", "Gd", "Si", "Si", "Si", "Si", "Si", "Gd", "Gd", "Gd", "Si", "Si", "Si"], "cartesian_positions_angstrom": [[1.178, 1.814, -15.291], [6.366, 4.358, -15.158], [5.854, 1.338, -14.935], [3.412, 3.925, -14.89], [0.709, 6.65, -14.728], [2.958, 0.703, -14.127], [5.454, 6.256, -14.1], [0.611, 3.77, -14.056], [0.298, 1.611, -12.939], [4.029, 2.133, -12.669], [6.063, 4.012, -12.126], [5.91, 0.054, -11.552], [1.933, 3.829, -11.497], [2.039, 0.069, -11.358], [3.909, 5.782, -10.49], [0.042, 5.827, -10.471], [7.707, 1.996, -10.303], [3.861, 1.941, -10.264], [5.813, 5.767, -8.963], [1.992, 5.784, -8.911], [5.832, 1.976, -8.827], [1.855, 1.94, -8.797], [5.801, 7.711, -7.568], [1.931, 7.706, -7.531], [1.939, 3.891, -7.511], [5.804, 3.907, -7.512], [3.88, 3.876, -6.128], [3.884, -0.005, -6.15], [-0.008, 3.879, -6.128], [-0.021, -0.01, -6.149], [3.869, 5.804, -4.788], [3.869, 1.935, -4.788], [0.0, 5.804, -4.788], [0.0, 1.935, -4.788], [5.804, 1.935, -3.42], [5.804, 5.804, -3.42], [1.935, 1.935, -3.42], [1.935, 5.804, -3.42], [5.804, 3.869, -2.052], [5.804, 0.0, -2.052], [1.935, 3.869, -2.052], [1.935, 0.0, -2.052], [0.0, 0.0, -0.684], [0.0, 3.869, -0.684], [3.869, 0.0, -0.684], [3.869, 3.869, -0.684], [0.0, 1.935, 0.684], [0.0, 5.804, 0.684], [3.869, 1.935, 0.684], [3.869, 5.804, 0.684], [1.935, 5.804, 2.052], [1.935, 1.935, 2.052], [5.804, 5.804, 2.052], [5.804, 1.935, 2.052], [1.935, 0.0, 3.42], [1.935, 3.869, 3.42], [5.804, 0.0, 3.42], [5.804, 3.869, 3.42], [3.869, 3.869, 4.788], [3.869, 0.0, 4.788], [7.738, 3.869, 4.788], [7.738, 0.0, 4.788], [3.838, 5.796, 6.19], [3.845, 1.94, 6.211], [7.773, 5.802, 6.11], [7.755, 1.938, 6.158], [5.852, 5.737, 7.426], [5.829, 1.991, 7.51], [1.881, 5.796, 7.572], [1.896, 1.936, 7.602], [5.912, 7.685, 8.72], [5.88, 3.919, 8.91], [1.804, 3.89, 8.975], [1.856, 7.712, 9.024], [4.033, 7.719, 10.009], [3.856, 3.953, 10.116], [7.535, 7.737, 10.399], [7.682, 3.813, 10.516], [4.09, 1.969, 11.24], [3.862, 5.84, 11.607], [7.528, 1.852, 11.895], [7.689, 5.83, 11.988], [2.294, 0.488, 12.316], [5.59, 5.456, 13.131], [4.912, 2.53, 13.714], [2.22, 5.086, 13.918], [7.343, 0.1, 14.094], [4.492, 7.351, 14.24], [1.831, 2.316, 14.446], [0.212, 5.652, 15.919], [5.334, 0.941, 16.156], [3.342, 3.028, 16.216], [2.463, 0.164, 16.361], [5.081, 5.465, 16.487], [0.071, 2.782, 16.66], [2.189, 4.982, 16.98], [7.266, 7.599, 17.021], [5.494, 3.208, 18.355], [2.966, 6.343, 18.839], [0.913, 0.673, 18.858], [0.102, 5.551, 19.051], [5.369, 0.396, 19.151], [2.69, 3.114, 19.178], [7.462, 2.614, 19.602], [4.925, 5.183, 19.567], [3.021, 0.736, 20.807], [0.555, 3.959, 21.451], [6.252, 5.986, 21.506], [5.432, 3.157, 21.718], [2.988, 5.721, 21.79], [0.286, 0.65, 21.771], [4.994, 0.197, 22.098], [2.496, 2.718, 22.118], [0.755, 6.151, 23.573]]}, "structure_relaxed_in_r2scan": {"lattice_angstrom": [[7.738, 0.0, 0.0], [0.0, 7.738, 0.0], [-2.808, -0.559, 39.328]], "species": ["Si", "Si", "Gd", "Gd", "Gd", "Si", "Si", "Si", "Si", "Si", "Gd", "Gd", "Gd", "Gd", "P", "P", "P", "P", "Al", "Al", "Al", "Al", "P", "P", "P", "P", "Al", "Al", "Al", "Al", "P", "P", "P", "P", "Al", "Al", "Al", "Al", "P", "P", "P", "P", "Al", "Al", "Al", "Al", "P", "P", "P", "P", "Al", "Al", "Al", "Al", "P", "P", "P", "P", "Al", "Al", "Al", "Al", "P", "P", "P", "P", "Al", "Al", "Al", "Al", "P", "P", "P", "P", "Al", "Al", "Al", "Al", "P", "P", "P", "P", "Gd", "Si", "Gd", "Gd", "Gd", "Si", "Si", "Si", "Si", "Si", "Gd", "Gd", "Gd", "Si", "Si", "Si", "Si", "Si", "Gd", "Gd", "Gd", "Si", "Si", "Si", "Si", "Si", "Gd", "Gd", "Gd", "Si", "Si", "Si"], "cartesian_positions_angstrom": [[1.135, 1.841, -15.365], [6.376, 4.366, -15.195], [5.837, 1.364, -15.035], [3.421, 3.937, -14.931], [0.704, 6.662, -14.811], [2.92, 0.738, -14.251], [5.419, 6.226, -14.148], [0.621, 3.797, -14.052], [0.254, 1.601, -13.018], [3.989, 2.078, -12.699], [6.044, 3.977, -12.18], [5.898, 0.038, -11.593], [1.951, 3.802, -11.485], [2.041, 0.049, -11.448], [3.912, 5.763, -10.446], [0.046, 5.822, -10.421], [7.71, 1.986, -10.349], [3.869, 1.912, -10.277], [5.829, 5.773, -8.965], [1.984, 5.792, -8.906], [5.83, 1.985, -8.859], [1.886, 1.9, -8.836], [5.808, 7.726, -7.572], [1.935, 7.702, -7.509], [1.933, 3.867, -7.53], [5.802, 3.906, -7.517], [3.87, 3.873, -6.152], [3.893, -0.003, -6.162], [-0.004, 3.876, -6.15], [-0.021, -0.008, -6.159], [3.869, 5.804, -4.788], [3.869, 1.935, -4.788], [0.0, 5.804, -4.788], [0.0, 1.935, -4.788], [5.804, 1.935, -3.42], [5.804, 5.804, -3.42], [1.935, 1.935, -3.42], [1.935, 5.804, -3.42], [5.804, 3.869, -2.052], [5.804, 0.0, -2.052], [1.935, 3.869, -2.052], [1.935, 0.0, -2.052], [0.0, 0.0, -0.684], [0.0, 3.869, -0.684], [3.869, 0.0, -0.684], [3.869, 3.869, -0.684], [0.0, 1.935, 0.684], [0.0, 5.804, 0.684], [3.869, 1.935, 0.684], [3.869, 5.804, 0.684], [1.935, 5.804, 2.052], [1.935, 1.935, 2.052], [5.804, 5.804, 2.052], [5.804, 1.935, 2.052], [1.935, 0.0, 3.42], [1.935, 3.869, 3.42], [5.804, 0.0, 3.42], [5.804, 3.869, 3.42], [3.869, 3.869, 4.788], [3.869, 0.0, 4.788], [7.738, 3.869, 4.788], [7.738, 0.0, 4.788], [3.838, 5.795, 6.173], [3.848, 1.938, 6.194], [7.779, 5.8, 6.101], [7.761, 1.936, 6.15], [5.852, 5.72, 7.422], [5.83, 1.984, 7.513], [1.887, 5.798, 7.577], [1.906, 1.932, 7.609], [5.919, 7.67, 8.693], [5.886, 3.905, 8.902], [1.814, 3.889, 8.96], [1.865, 7.711, 9.008], [4.047, 7.681, 10.002], [3.859, 3.937, 10.122], [7.535, 7.72, 10.377], [7.696, 3.817, 10.517], [4.126, 1.934, 11.205], [3.886, 5.821, 11.595], [7.506, 1.842, 11.833], [7.71, 5.826, 11.951], [2.274, 0.479, 12.31], [5.62, 5.488, 13.11], [4.878, 2.589, 13.706], [2.239, 5.118, 13.971], [7.334, 0.164, 14.114], [4.474, 7.381, 14.234], [1.81, 2.332, 14.422], [0.205, 5.688, 15.922], [5.331, 0.938, 16.133], [3.264, 3.066, 16.199], [2.435, 0.182, 16.392], [5.048, 5.522, 16.546], [0.077, 2.793, 16.698], [2.165, 5.004, 16.998], [7.258, 7.636, 17.021], [5.517, 3.252, 18.445], [2.952, 6.345, 18.872], [0.862, 0.682, 18.879], [0.064, 5.536, 19.059], [5.378, 0.399, 19.215], [2.674, 3.13, 19.23], [7.464, 2.616, 19.653], [4.887, 5.199, 19.614], [3.105, 0.838, 20.998], [0.533, 3.948, 21.508], [6.196, 5.984, 21.506], [5.401, 3.115, 21.734], [2.992, 5.735, 21.871], [0.277, 0.652, 21.836], [5.009, 0.166, 22.195], [2.461, 2.767, 22.237], [0.769, 6.152, 23.66]]}}], "notes_on_the_results": {"known_limit": "Where our DFT code holds a lanthanide's 4f shell in the core, it uses pslibrary's PAW files with an added f projector. That projector was set by agreement with VASP, so a repeat in VASP isn't wholly independent. ", "notes": ["in cell 1 the two interfaces together are rich in the semiconductor's anions, as the search could choose among a face's endings and add atoms; a real contact with fewer to draw on could have another barrier", "the search could add or remove atoms at the chemical potentials given, as if from a reservoir, and the interface energy includes what that gained; had the two crystals been their only source, with pure elements left over, the same cells would give 1.41 J/m², or less if those elements reacted in turn"]}, "run_times": ["structure search with the learned potential PET-MAD (114 atoms): 516 s on 16 vCPUs (AMD EPYC).", "r²SCAN relaxation in our DFT code (114 atoms): 150 s on 16 vCPUs (AMD EPYC).", "r²SCAN single point in our DFT code (114 atoms): 220 s on 16 vCPUs (AMD EPYC)."]}